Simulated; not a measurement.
{"formula": "LuCuS2", "space_group": "P3m1", "property": "phonon spectrum", "method": {"name": "harmonic phonons by finite displacements in r²SCAN", "program": "The DFT code for the forces and phonopy 4.13 for the interpolation, with our own scripts for the force constants and sums", "known_error": "In our tests of r²SCAN on insulators without moments, the highest optical frequency at Γ, without any longitudinal shift, was typically 1.3% from the measured one (91 crystals) and the entropy at 298 K 1.2% (62), with nine in ten within about 6 and 4%, but one soft polar mode was 30% too low."}, "notes": ["The force constants are from frozen waves at 8 distinct wavevectors, on a superlattice that is at least 12 Å across.", "The LO–TO splitting is from Born charges and ε∞ found by perturbation theory with r²SCAN.", "The optical frequencies at Γ are without the shift of the longitudinal modes.", "The sums over the modes are given whether or not the crystal survives to each temperature, and leave out anharmonicity and thermal expansion.", "An instability between the calculated wavevectors could be missed, as could a weak one to a uniform strain.", "The Debye temperature is that of a Debye spectrum with the same mean frequency, and can lie far from the usual one, which rests on the sound waves.", "The dispersion's lines are in the reciprocal axes of the conventional cell, and run from Γ up to the wave that doubles the primitive cell. A point with * is interpolated, which is least sure for the lowest branches, and can make a real mode imaginary. At ζ = 0 the longitudinal modes have their shift for that direction.", "The remaining notes are on the crystal's structure and ground state.", "r²SCAN puts Cu's and Ag's filled d levels too high, so such a compound's gap is typically 0.6 to 1.1 eV too narrow, and can close."], "structure": {"cell": {"a": 3.839, "c": 6.069}, "sites": [["Lu", "1a", 0, 0, 0], ["Cu", "1b", "1/3", "2/3", 0.3935], ["S", "1b", "1/3", "2/3", 0.7696], ["S", "1c", "2/3", "1/3", 0.267]], "relaxed_in": "r²SCAN", "starting_structure": "a calculated one from the Materials Project"}, "values": {"has_imaginary_modes": false, "highest_frequency_cm-1": 360, "optical_frequencies_at_gamma_cm-1": [81, 81, 154, 205, 205, 238, 246, 246, 347], "highest_longitudinal_frequency_at_gamma_cm-1": 360, "frequencies_at_zone_boundary_cm-1": {"A": [36, 36, 81, 81, 99, 135, 220, 220, 236, 236, 262, 359], "L": [70, 75, 86, 100, 113, 154, 227, 230, 266, 279, 307, 340], "M": [75, 76, 86, 102, 119, 149, 235, 240, 262, 269, 322, 335]}, "dispersion_cm-1": {"(ζ, 0, 0)": {"ζ = 0": [0, 0, 0, 81, 83, 154, 205, 238, 246, 246, 285, 347], "ζ = 1/8*": [27, 33, 59, 81, 88, 151, 211, 234, 249, 254, 288, 346], "ζ = 1/4": [53, 57, 83, 96, 103, 144, 223, 233, 255, 264, 301, 342], "ζ = 3/8*": [70, 71, 85, 101, 119, 143, 232, 237, 260, 268, 316, 337], "ζ = 1/2": [75, 76, 86, 102, 119, 149, 235, 240, 262, 269, 322, 335]}, "(ζ, ζ, 0)": {"ζ = 0": [0, 0, 0, 81, 83, 154, 205, 238, 246, 246, 285, 347], "ζ = 1/6*": [55, 71, 85, 98, 109, 142, 230, 234, 260, 267, 302, 340], "ζ = 1/4": [68, 88, 92, 102, 120, 141, 236, 244, 260, 287, 313, 334], "ζ = 1/3*": [70, 92, 100, 101, 122, 141, 237, 249, 258, 301, 314, 332], "ζ = 1/2": [75, 76, 86, 102, 119, 149, 235, 240, 262, 269, 322, 335]}, "(0, 0, ζ)": {"ζ = 0": [0, 0, 0, 81, 81, 154, 205, 205, 246, 246, 266, 360], "ζ = 1/8*": [14, 14, 33, 81, 81, 153, 207, 207, 245, 245, 266, 360], "ζ = 1/4*": [26, 26, 63, 81, 81, 148, 211, 211, 242, 242, 265, 359], "ζ = 3/8*": [33, 33, 81, 81, 88, 141, 217, 217, 238, 238, 263, 359], "ζ = 1/2": [36, 36, 81, 81, 99, 135, 220, 220, 236, 236, 262, 359]}}, "density_of_states": {"bin_width_cm-1": 20, "percent_of_modes": [0, 1, 3, 11, 16, 10, 1, 8, 0, 0, 1, 13, 7, 12, 4, 5, 5, 3]}, "mean_frequency_cm-1": 184, "mean_frequency_by_element_cm-1": {"Lu": 104, "Cu": 112, "S": 261}, "debye_temperature_of_the_mean_frequency_K": 354, "widest_gap_cm-1": 51, "branch_groups": [{"branches": 5, "range_cm-1": [0, 123], "kinetic_energy_percent": {"Lu": 47, "Cu": 46}}, {"branches": 1, "range_cm-1": [135, 154], "kinetic_energy_percent": {"Cu": 55, "Lu": 42}}, {"branches": 5, "range_cm-1": [205, 322], "kinetic_energy_percent": {"S": 93}}, {"branches": 1, "range_cm-1": [332, 360], "kinetic_energy_percent": {"S": 94}}], "zero_point_energy_meV_per_atom": 34.3, "vibrational_free_energy_meV_per_atom": {"50 K": 34, "100 K": 30, "200 K": 11, "298 K": -18, "600 K": -150, "1000 K": -384}, "vibrational_entropy_J_per_K_mol_atoms": {"50 K": 3.9, "100 K": 11.5, "200 K": 24.0, "298 K": 32.9, "600 K": 49.6, "1000 K": 62.2}, "isochoric_heat_capacity_J_per_K_mol_atoms": {"50 K": 7.4, "100 K": 14.7, "200 K": 21.1, "298 K": 23.0, "600 K": 24.4, "1000 K": 24.8}, "isochoric_specific_heat_at_298_K_J_per_g_K": 0.304, "mean_on_site_force_constant_N_per_m": {"Lu": 142, "Cu": 55, "S": 136}, "rms_displacement_along_one_axis_at_298_K_Å": {"Lu": 0.083, "Cu": 0.115, "S": 0.083}, "rms_displacement_along_one_axis_at_0_K_Å": {"Lu": 0.034, "Cu": 0.052, "S": 0.048}, "rms_displacement_by_axis_at_298_K_Å": {"Lu": {"c": 0.091, "perpendicular to c": 0.079}, "Cu": {"c": 0.097, "perpendicular to c": 0.123}, "S": {"c": 0.081, "perpendicular to c": 0.084}}}, "ground_state": {"method": "r²SCAN", "program": "dft", "energy_above_hull_meV_per_atom": 0, "magnetic_order": "none"}, "notes_on_the_results": {"notes": ["The zone's boundary is listed only where a wave doubles the cell. The softest mode there has 61% of its kinetic energy on Lu, 22% on Cu and 17% on S, and moves the atoms mostly perpendicular to c."]}, "run_times": {"this_property": ["r²SCAN single point, 29 runs: from 9 s (4 atoms, 384 k-points) to 35 s (8 atoms, 192 k-points) on 4 vCPUs (AMD EPYC), summing to 13 min.", "r²SCAN single point, 30 runs (16 atoms, 96 k-points): 16 to 26 s each on 16 vCPUs (AMD EPYC), summing to 10 min.", "r²SCAN DFPT permittivity and Born charges with their ground state (4 atoms, 240 k-points, further k-points of its own for the field's response): 27 s on 4 vCPUs (Intel Xeon 6975P-C).", "phonopy, phonon spectrum and thermal properties from given force constants (4 atoms): 3 s on 4 vCPUs (AMD EPYC).", "phonopy, phonon density of states from given force constants (4 atoms): 2 s on 4 vCPUs (AMD EPYC).", "phonopy, phonon dispersion from given force constants (4 atoms): 2 s on 4 vCPUs (AMD EPYC).", "Together these used 3.6 vCPU-hours."]}}